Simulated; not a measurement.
{"formula": "CuMnNbS4", "space_group": "Imma", "property": "electric field gradients and quadrupole couplings", "method": {"name": "r²SCAN", "program": "dft", "known_error": "In our tests on 74 crystals, none a known magnet or with a U, 83 quadrupole couplings lay typically 10% from the measured ones, but small ones can be far off, and in four salts with nearly degenerate d orbitals Fe's Mössbauer splittings were mostly 1.6 to 3 times too large."}, "notes": ["The gradients are for atoms at rest. Vzz is the tensor's principal value of largest size. A coupling is the size of eQVzz/h, for the isotope's tabulated quadrupole moment Q (Stone, IAEA, INDC(NDS)-0833, 2021). A site's number counts its element's sites in the structure's order.", "The gradients are those of the magnetic state, whose order, uneven filling of the orbitals or slight distortion can give a site a gradient or an asymmetry that the structure's symmetry forbids. Where it makes a site's atoms differ, the largest is given. An NQR line leaves out the hyperfine field of that order, which would split it.", "The remaining notes are on the crystal's structure and ground state.", "Without a U, r²SCAN can turn an insulating sulfide or selenide with moments into a metal, as r²SCAN did GaV₄S₈ in our tests, though most such metals had no gap in HSE06 either.", "r²SCAN can give a metal moments that are too large, or that the real one lacks, and can choose the wrong order."], "caution": "Some of these results are doubtful; see the notes after them.", "values": {"sites": {"Cu": {"Vzz_1e21_V_per_m2": 1.42, "asymmetry": 0.85, "Vzz_axis": "along b", "isotope": "63Cu", "quadrupole_coupling_size_MHz": 7.57, "highest_NQR_line_MHz": 4.22}, "Mn": {"Vzz_1e21_V_per_m2": 2.03, "asymmetry": 0.44, "isotope": "55Mn", "quadrupole_coupling_size_MHz": 16.2, "highest_NQR_line_MHz": 4.69}, "Nb": {"Vzz_1e21_V_per_m2": -3.57, "asymmetry": 0.9, "isotope": "93Nb", "quadrupole_coupling_size_MHz": 27.6, "highest_NQR_line_MHz": 4.29}, "S1": {"Vzz_1e21_V_per_m2": 2.03, "asymmetry": 0.6, "isotope": "33S", "quadrupole_coupling_size_MHz": 3.41, "highest_NQR_line_MHz": 1.8}, "S2": {"Vzz_1e21_V_per_m2": -2.74, "asymmetry": 0.51, "isotope": "33S", "quadrupole_coupling_size_MHz": 4.6, "highest_NQR_line_MHz": 2.4}}}, "structure": {"cell": {"a": 6.953, "b": 7.189, "c": 10.323}, "sites": [["Cu", "4e", 0, 0.25, 0.6187], ["Mn", "4a", 0, 0, 0], ["Nb", "4c", 0.25, 0.25, 0.25], ["S", "8h", 0, 0.0052, 0.2518], ["S", "8i", 0.2382, 0.25, 0.0104]], "relaxed_in": "r²SCAN", "starting_structure": "a calculated one from the Alexandria database"}, "ground_state": {"method": "r²SCAN", "program": "dft", "energy_above_hull_meV_per_atom": 41, "magnetic_order": "antiferromagnetic"}, "notes_on_the_results": {"notes": ["By Löwdin's projections, Cu's d orbitals hold 9.70 electrons, and dxy + dx²−y² − (dxz + dyz)/2 − dz² is +0.01, with z along the axis of Vzz. These counts move charge from anions to cations, so they compare only between sites with like neighbours, and to about 0.03 electron. A positive imbalance makes Vzz more positive, but uneven p orbitals, which aren't counted, often outweigh it.", "At Mn, Nb, S1 and S2, a coarser mesh of k-points may change the gradient by up to a quarter, or by 0.04 × 10²¹ V/m² where it is small.", "Where the asymmetry is near 1, Vzz's sign and axis say little."]}, "run_times": {"this_property": ["r²SCAN single point with electric field gradients, 2 runs (14 atoms, spin-polarised): 73 s (7×7×7 k-mesh) and 1.8 min (9×9×9 k-mesh) on 16 vCPUs (AMD EPYC).", "r²SCAN single point (14 atoms, 7×7×7 k-mesh, spin-polarised): 71 s on 16 vCPUs (AMD EPYC).", "Together these used 67 vCPU-minutes."]}}